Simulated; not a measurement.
{"property": "adsorption energy", "adsorbate": "Cl2", "adsorbate_name": "chlorine", "adsorbate_formula": "Cl2", "surface": "bare Cu(111)", "series": ["Adsorption of the halogens on bare Cu(111), changing the halogen", "Adsorption of chlorinating gases on bare Cu(111), changing the gas", "Adsorption of Cl2 on the close-packed faces of bare metals, changing the metal", "Adsorption of Cl2 on the metals, nitrides and oxides that meet in selective deposition, changing the surface"], "definition": "The energy of the slab with one adsorbate, less those of the relaxed clean slab and the free adsorbate, so that a negative one means binding. It has no zero-point, thermal or spin–orbit term.", "method": "Plane-wave PAW DFT, with a dipole correction and Gaussian smearing of 0.2 eV, extrapolated to none. r²SCAN+rVV10 relaxed the slabs at a cutoff of 570 eV with a shifted 2×2 mesh, and their energies are single points with a shifted 4×4 mesh. rev-vdW-DF2, vdW-DF2 and RPBE each relaxed the lowest structure and its references again, with no search of its own (so a looser form may be lower in it) and with the slab scaled to its own lattice, at 510 eV (570 for vdW-DF2). The free adsorbate is in a box, at Γ with 0.01 eV of smearing. The DFT code's cutoffs are the middle of a smooth edge, and its single points have its search for lower electronic states. The slab's runs have no spin.", "slab": "The slab was cut from the bulk crystal, with 4 atomic layers. The lowest 2 are held at the bulk's places. Its cell has 64 Cu, and one adsorbate on one side, which is 1.14 per nm².", "search": "The learned potential PET-MAD with D3 and another learned potential proposed poses from 208 starts and 24 further moves. DFT took a few steps in 5 trials, and went on to relax 3. The search was for the whole molecule, and didn't look for its reactions, whose products may lie much lower. Starts were put in contact, so a barrier may lie between the gas and a structure here.", "known_errors": "Against 21 measured energies of atoms, CH₃, CO and NO on late transition metals, most at a higher coverage than ours, r²SCAN+rVV10 failed our check. It missed them by 0.55 eV on average (23% of their mean), always binding too strongly, and changes between like cases by 0.14 eV (38%). The other methods' errors in the energies were 20% in rev-vdW-DF2, 8% in vdW-DF2 and 8% in RPBE. For CO and NO alone r²SCAN+rVV10's error was 51%, and it put CO on another site on 4 of 5 metals where it is measured on top. None of those adsorbates had Cl. Against the RPA on its own structures, on Cu, Ru, Mo and TiN, r²SCAN+rVV10 bound molecules more strongly by 0.42 eV on average (44%, in 38 cases), and atoms and radicals by 0.45 eV (12%, in 17). rev-vdW-DF2 did so by 21% and 13%. In 70 random cases, two searches that were at least as thorough as this one differed by over 0.05 eV in five (by up to 1.2 eV, or about 50%), and in a sixth only one of them found a minimum with the molecule whole. So a lower structure is missed in a few per cent or more. In 25 cases, 1.3 to 2 times the area moved the energy by 0.02 eV on average (1%), and 0.19 at most. On ten metallic faces two more held layers moved CO's and O's energies by 0.06 eV on average (2%), and by 0.13 at most.", "outcome": "No start stayed whole when DFT relaxed it, even one that began with no bond to the surface, so there is no value for the whole adsorbate. The rest is for the lowest product of those starts or of the same at other sites, which needn't be the lowest that there is.", "energy_of_that_product_eV": {"r²SCAN+rVV10": -4.6, "rev-vdW-DF2": -3.96, "vdW-DF2": -3.54, "RPBE": -3.27}, "agreement": "The 4 functionals agree on the sign. They span 1.33 eV, or 29% of r²SCAN+rVV10's value.", "in_r²SCAN+rVV10": {"geometry": {"about": "A bond here is a distance within 0.4 Å of the sum of two covalent radii, or 0.3 Å with H.", "binding": "It is split into 2 × Cl (bonded to the surface's Cu). Within the adsorbate 1 Cl–Cl bond opened.", "bonds_to_the_surface": {"adsorbate Cl to surface Cu": {"ang": [2.35, 2.35, 2.35, 2.36, 2.37, 2.37], "bond_index_ICOBI": [0.17, 0.17, 0.16, 0.16, 0.16, 0.16]}}, "height_of_its_lowest_Cl_over_the_outermost_Cu_ang": 1.85, "largest_move_in_the_slab_but_for_H_ang": {"Cu": 0.08}, "shortest_distance_to_its_periodic_images_ang": 6.34}, "rVV10's_term_within_the_whole_eV": -0.31, "bader_charges_e": {"net_on_the_adsorbate's_atoms": -1.08, "at_its_closest_bonds_before_and_after": {"adsorbate Cl": [0.0, -0.54], "surface Cu": [-0.03, 0.14]}}, "dipole_of_the_free_adsorbate_debye": 0.0, "work_function_clean_and_covered_eV": [4.93, 5.08], "d_band_centre_of_the_clean_site_from_the_fermi_level_eV": {"Cu": -2.61}, "structure": {"about": "In Å, from the slab's nearest atom, with z along the outward normal.", "cell_ang": [[10.07, 0.0, 0.0], [-5.035, 8.721, 0.0], [0.0, 0.0, 23.0]], "adsorbate": ["Cl -3.76 0.80 1.83", "Cl 0.01 1.50 1.81"], "nearest_atoms_of_the_slab": ["Cu 0.00 0.00 0.00", "Cu 1.29 2.27 -0.01", "Cu -3.80 2.28 0.00", "Cu -2.53 0.01 -0.03", "Cu -1.28 2.29 -0.02", "Cu -5.07 0.03 0.01", "Cu 2.52 0.04 -0.08", "Cu -6.31 2.26 -0.08", "Cu -0.01 4.45 -0.08", "Cu -3.79 -2.16 -0.06", "Cu -3.77 0.78 -2.06"]}}, "as_the_other_functionals_relaxed_it": {"rev-vdW-DF2": {"lattice_longer_by_percent": 1.3, "bond_from_its_Cl_to_Cu_ang": 2.37}, "vdW-DF2": {"lattice_longer_by_percent": 5.4, "bond_from_its_Cl_to_Cu_ang": 2.47}, "RPBE": {"lattice_longer_by_percent": 3.2, "bond_from_its_Cl_to_Cu_ang": 2.41}}, "orbital_levels_from_the_vacuum_eV": {"about": "An empty level within 1.2 eV of the vacuum is left out.", "r²SCAN+rVV10": {"free_adsorbate": {"highest_filled": -7.58, "lowest_empty": -4.12}}}, "runs_below": "They are those on the slab with its adsorbate, and any that ran out of memory. The references' had like inputs, and are left out with their warnings. The first steps were stopped after six on purpose, which the DFT code can call a failure.", "run_times": ["relaxations with a learned potential, and not DFT (66 atoms): 6 s on one shared H100.", "search for poses with the learned potential PET-MAD-S 1.6.0 and D3 (66 atoms): 490 s on 16 vCPUs (AMD EPYC).", "r²SCAN+rVV10 first steps from several poses in the DFT code, 2 runs (66 atoms): 193 to 371 s each on 8 vCPUs (AMD EPYC).", "r²SCAN+rVV10 relaxation, 2 runs (66 atoms): 82 to 343 s each on 8 vCPUs (AMD EPYC).", "r²SCAN+rVV10 single point (66 atoms): 938 s on 8 vCPUs (AMD EPYC).", "rev-vdW-DF2 relaxation (66 atoms): 41 s on 8 vCPUs (AMD EPYC).", "rev-vdW-DF2 single point (66 atoms): 119 s on 8 vCPUs (AMD EPYC).", "vdW-DF2 relaxation (66 atoms): 89 s on 8 vCPUs (AMD EPYC).", "vdW-DF2 single point (66 atoms): 77 s on 16 vCPUs (Intel Xeon).", "RPBE relaxation (66 atoms): 56 s on 8 vCPUs (AMD EPYC).", "RPBE single point (66 atoms): 58 s on 16 vCPUs (AMD EPYC)."]}